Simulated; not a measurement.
{"formula": "ScHf2Sn", "space_group": "Cmcm", "property": "relaxed structure and formation energy", "method": {"name": "r²SCAN", "program": "dft", "known_error": "On alloys and other crystals with few anions or none in our tests, it missed measured formation enthalpies by 0.05 eV per atom and volumes by 1.5% on average. Its competing phases and elements may have used any of our builds. Put on one zero, their energies agreed within 0.13 meV per atom in nine of ten, but about one magnetic run in fifty ended in another state."}, "notes": ["A learned potential took the relaxation's first steps, and DFT finished it. No distortion of lower symmetry was looked for, except any that an order of spins or orbitals brings, so the crystal may be unstable against one.", "The values with spin–orbit coupling rest on a further run, with no atom moved. All the others leave it out.", "The hull is built from a list of measured and predicted phases of these elements, in the same method. Most of those were relaxed by a learned potential and then loosely by DFT, which in a few left the potential's cell as it was.", "In our tests the cohesive energies of 22 transition metals missed by 0.4 eV per atom on average, and a compound carries its elements' errors in proportion.", "The states at the Fermi level are averaged over about 0.1 eV.", "A label such as Hf1 counts that element's sites, in the structure's order.", "The formation energy is relative to hcp Sc (ferromagnetic in r²SCAN, unlike the real metal; the moments lower that metal by about 40 meV per Sc atom), hcp Hf and grey Sn.", "Our list of phases has no other structure of this formula, so none was compared.", "r²SCAN puts grey tin, the reference for Sn, about 0.1 eV per atom too far below white tin, the metal (against the real difference in Mehl et al., arXiv:2010.07168). So a metal's formation energy can be about 0.1 eV too high for each Sn atom, as our fit to measured intermetallics also finds, with a wide scatter. That changes its energy above the hull only where elemental Sn is a competing phase."], "values": {"formation_energy_eV_per_atom": -0.439, "energy_above_hull_meV_per_atom": 0, "cohesive_energy_eV_per_atom": 5.44, "band_gap_eV": 0.0, "states_at_fermi_level_per_eV_per_atom": 0.52, "unenhanced_sommerfeld_coefficient_mJ_per_K2_per_mol_of_atoms": 1.24, "density_g_per_cm3": 9.26, "volume_Å3_per_atom": 23.35, "magnetic_order": "none", "formation_energy_with_spin_orbit_eV_per_atom": -0.439, "band_gap_with_spin_orbit_eV": 0.0, "states_at_fermi_level_with_spin_orbit_per_eV_per_atom": 0.55, "dimensions_of_bonding": 3, "is_polar": false, "nearest_neighbours_Å": {"Sc–Sn": 2.98, "Hf–Hf": 3.03}, "neighbours": {"Sc": "5 Sn (1 at 2.98 and 4 at 3.06 Å) and 4 Hf (2 at 3.46 and 2 at 3.50 Å)", "Hf1": "8 Hf (4 at 3.03, 2 at 3.04 and 2 at 3.07 Å), 2 Sn at 3.14 Å and 2 Sc at 3.50 Å [cuboctahedron]", "Hf2": "8 Hf (4 at 3.03, 2 at 3.07 and 2 at 3.11 Å), 2 Sn at 3.10 Å and 2 Sc at 3.46 Å [cuboctahedron]", "Sn": "5 Sc (1 at 2.98 and 4 at 3.06 Å) and 4 Hf (2 at 3.10 and 2 at 3.14 Å)"}, "shortest_distances_of_other_pairs_Å": {"Sc–Sc": 3.93}, "lowest_mixture_of_other_formulas": [{"formula": "Sc5Sn3", "space_group": "P6_3/mcm", "share_of_atoms": 0.4, "formation_energy_eV_per_atom": -0.753, "structure_is_from": "the Materials Project"}, {"formula": "Hf", "share_of_atoms": 0.333}, {"formula": "Hf5Sn3", "space_group": "P6_3/mcm", "share_of_atoms": 0.267, "formation_energy_eV_per_atom": -0.433, "structure_is_from": "the Materials Project"}], "energy_above_that_mixture_meV_per_atom": -23}, "structure": {"cell": {"a": 4.276, "b": 20.401, "c": 4.282}, "sites": [["Sc", "4c", 0, 0.1885, 0.25], ["Hf", "4c", 0, 0.553, 0.25], ["Hf", "4c", 0, 0.9446, 0.25], ["Sn", "4c", 0, 0.3344, 0.25]], "relaxed_in": "r²SCAN", "before_relaxation": {"source": "a calculated one from the Alexandria database", "space_group": "Cmcm", "cell": {"a": 4.29, "b": 20.434, "c": 4.283}, "sites": [["Sc", "4c", 0, 0.1885, 0.25], ["Hf", "4c", 0, 0.5532, 0.25], ["Hf", "4c", 0, 0.9446, 0.25], ["Sn", "4c", 0, 0.334, 0.25]]}}, "notes_on_the_results": {"notes": ["The relaxed crystal is itself among the listed phases, one from Alexandria.", "No lower state came from starting with parallel or opposed spins."]}, "run_times": {"relaxation_and_ground_state": ["The learned potential PET-MAD, first guess at the structure, which DFT may not use (8 atoms): 11 s on 4 vCPUs (AMD EPYC).", "r²SCAN single point, 11 runs: from 10 s (8 atoms, 60 k-points, spin-polarised) to 88 s (16 atoms, 80 k-points, spin-polarised, light settings) on 4 vCPUs, summing to 5.7 min.", "r²SCAN single point (16 atoms, 144 k-points, spin-polarised, light settings): 28 s on 16 vCPUs (AMD EPYC).", "r²SCAN relaxation (8 atoms, 243 k-points, 5 steps): 16 s on 16 vCPUs (Intel Xeon).", "r²SCAN single point with band energies (8 atoms, 270 k-points, bands at 238 k-points): 30 s on 4 vCPUs (Intel Xeon Platinum 8488C).", "r²SCAN single point with density of states (8 atoms, 100 k-points, 800-point k-mesh for the density of states): 27 s on 4 vCPUs (Intel Xeon Platinum 8488C).", "r²SCAN+SOC single point with density of states (8 atoms, 100 k-points, 800-point k-mesh for the density of states): 32 s on 16 vCPUs (AMD EPYC).", "Together these used 47 vCPU-minutes."]}}